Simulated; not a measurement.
{"formula": "Zr3Ge", "space_group": "I-4", "property": "electric field gradients and quadrupole couplings", "method": {"name": "r²SCAN", "program": "dft", "known_error": "In our tests on 74 crystals, 83 quadrupole couplings of various elements lay typically 10% from the measured ones, and within 25% four times in five, though small ones can be far off."}, "notes": ["The gradients are for atoms at rest. Vzz is the tensor's principal value of largest size. A coupling is the size of eQVzz/h, for the isotope's tabulated quadrupole moment Q (Stone, IAEA, INDC(NDS)-0833, 2021). A site's number counts its element's sites in the structure's order."], "caution": "Some of these results are doubtful; see the notes after them.", "values": {"sites": {"Zr1": {"Vzz_1e21_V_per_m2": -5.94, "asymmetry": 0.39, "isotope": "91Zr", "quadrupole_coupling_size_MHz": 25.3, "highest_NQR_line_MHz": 7.38}, "Zr2": {"Vzz_1e21_V_per_m2": 7.07, "asymmetry": 0.85, "isotope": "91Zr", "quadrupole_coupling_size_MHz": 30.1, "highest_NQR_line_MHz": 8.15}, "Zr3": {"Vzz_1e21_V_per_m2": -2.97, "asymmetry": 0.88, "isotope": "91Zr", "quadrupole_coupling_size_MHz": 12.6, "highest_NQR_line_MHz": 3.4}, "Ge": {"Vzz_1e21_V_per_m2": 3.73, "asymmetry": 0.49, "Vzz_axis": "at 73° to its shortest bond (to Zr)", "isotope": "73Ge", "quadrupole_coupling_size_MHz": 17.7, "highest_NQR_line_MHz": 2.89}}}, "structure": {"cell": {"a": 11.13, "c": 5.467}, "sites": [["Zr", "8g", 0.0292, 0.1384, 0.2291], ["Zr", "8g", 0.0812, 0.6082, 0.019], ["Zr", "8g", 0.1805, 0.7159, 0.4991], ["Ge", "8g", 0.0407, 0.2059, 0.7206]], "relaxed_in": "r²SCAN", "starting_structure": "a calculated one from the Alexandria database"}, "ground_state": {"method": "r²SCAN", "program": "dft", "energy_above_hull_meV_per_atom": 25, "magnetic_order": "none"}, "notes_on_the_results": {"notes": ["By Löwdin's projections, Ge's p orbital along the axis of Vzz holds 1.08 electrons, and the two across it 1.12 each on average. These counts move charge from anions to cations, so they compare only between sites with like neighbours, and to about 0.03 electron. In our tests an imbalance of under 0.2 electron followed the gradient poorly.", "At Zr1, Zr2 and Zr3, a coarser mesh of k-points may change the gradient by up to a quarter, or by 0.04 × 10²¹ V/m² where it is small.", "Where the asymmetry is near 1, Vzz's sign and axis say little.", "The remaining notes are on the crystal's structure and ground state.", "Another structure of this formula, one from the Materials Project in space group P4_2/n, lies 17 meV per atom below the crystal."]}, "run_times": {"this_property": ["r²SCAN single point with electric field gradients, 2 runs (16 atoms): 21 s (320 k-points) and 26 s (648 k-points) on 16 vCPUs (AMD EPYC).", "r²SCAN single point (16 atoms, 320 k-points): 26 s on 16 vCPUs (AMD EPYC).", "Together these used 19 vCPU-minutes."]}}